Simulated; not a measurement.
{"film": "Mo2N", "face": "β-Mo₂N(001)", "precursor": "MoF6", "co_reactants": ["H2", "NH3"], "about": "A calculated cycle of thermal atomic layer deposition (ALD), in growth on one face of the film itself, so it says nothing of nucleation on another material. Its values are calculated, and use a measurement only where they say so. The precursor and the process may never have been tried, and volatility wasn't calculated. * marks an adsorbed species, (g) a gas and (s) a solid. Formulas show which atoms are joined, and no multiple bonds.", "caveat": "In rev-vdW-DF2's tests of this slab with Cl, CO and an adatom, a finer k-mesh than the energies' moved an energy of adsorption by up to 0.03 eV (1.3%), a wider cell (where the site was the same) by 0.01 eV (0.4%), and more held layers by 0.01 eV (0.6%), where the percentages are of those energies' mean size. In rev-vdW-DF2 3.5% of the bulk crystal's phonon modes are imaginary, down to 125i cm⁻¹, so it may distort, though this slab didn't. By that functional's static energies this ending would take up more N wherever the film is stable, so a lone fragment here binds to a face that would probably be partly covered. Vibrations are taken on a rigid slab, so by the reduced mass the stretch of a bond to one of its N, other than H's, can be a quarter or more too low. The film is taken to be this form of the crystal, though it may grow in another, or be amorphous.", "series": ["Thermal ALD on β-Mo₂N(001) with H2 and then NH3, in which the metal's precursor changes", "Thermal ALD on β-Mo₂N(001) from MoF6, in which the co-reactant changes", "Thermal ALD from MoF6 and H2 and then NH3, in which the film or its face changes"], "conditions": "MoF6 at 10 Pa for 2 s, then H2 at 100 Pa for 10 s, then NH3 at 100 Pa for 10 s, each followed by 5 s in vacuum.", "method": {"slab": "The slab was cut from the crystal at rev-vdW-DF2's lattice (a = 4.244, c = 7.987 Å), and is 10.3 Å thick, with its lowest 67% of atoms held and Mo and N outermost. In rev-vdW-DF2 it had the lowest surface energy of 12 endings with the film's own formula, of 8 low-index faces that aren't polar, each in its smallest cell.", "dft": "Plane-wave PAW DFT in our DFT code. Each adsorbed fragment and each step was calculated alone on a slab about 11 to 14 Å wide. Learned potentials proposed poses and paths, and rev-vdW-DF2 gave the structures and the adsorbates' harmonic vibrations. r²SCAN+rVV10, optB88-vdW and RPBE are single points on those. optB88-vdW is close kin to rev-vdW-DF2, so their agreement shows little. RPBE has no dispersion, and can leave a molecule unbound on those structures, which acts as a false barrier to its landing, so its kinetics means little for bulky precursors.", "network": "The steps were listed by rule: the loss of each ligand, the scissions of small fragments, chosen transfers of H and of ligands, and the ways to volatile products. A step outside that list may be faster. A metal complex or silane that any of our cycles doses is taken only in the pose in which it lands, even where a step makes it on the face. Some have a form that is lower by 0.2 to about 2 eV, so such a step can be far too slow. On a nitride the metal can also take one NH3, or a fragment of it, which may have fewer H as ligands leave. It keeps that while its other ligands leave in one assumed order. The metal and its N then join a nitride as at a kink, bare or with one adsorbed O, or in the further run with one halogen, and nitrides can grow in every run. No N bridges two adsorbed metal atoms, and the slab's own N can be bonded to, but leaves only by way of the solid. An amine or a hydrazine gives the metal N only by breaking on the face. For crowding, species with only N, H and the metal count as a co-reactant's, whichever reactant brought their N.", "rates": "Harmonic transition-state theory, on the adsorbates' own modes less a saddle's lowest, with those under 50 cm⁻¹ raised to that, and ideal gases with their full entropy. There's no tunnelling, and equivalent paths count once. Diffusion and a molecule's landing in its adsorbed state are assumed to have no barrier. An atom joins or leaves a solid, with no barrier, as a bare adatom. On a flat face a lone one usually lies well above the solid, so the last ligand may leave more easily at a real step or island. A metal atom can also do so with one of the face's O, as at a kink, and in a further run with one halogen. Either can give etching, which may or may not be real. Where DFT's layers of a compound film's own elements, or of Al or Zn, gather into islands, atoms also pass straight between those and the solids, which can speed etching as well as growth, though a step's values are a lone adatom's. Other atoms first have to leave theirs.", "simulation": "Our own mean-field rate equations, with 15 sites a nm² and nothing fitted to measurements, ran from the clean face for up to 100 cycles. Residues can go on building up for thousands, so even a growth that isn't marked as still changing may later fall, or stop. By-products never return, one with a metal, Si or B but no C or H leaves no faster than its vapour pressure in that functional allows (where it isn't also a reactant, and the calculated solids and 100 Pa of O2 can make it up; RPBE's is often many powers of ten above the others', and can give false etching), and the face keeps its structure. In a cycle, residues stay on top and block the face, and a solid that their chemical potentials favour is only noted. The precursor was also run by itself, on the steps that all its cycles on this face share, and once more with its metal's carbides, nitrides, oxides and phosphides free to grow and one atomic layer of the film within reach. Any carbon of its own can also become graphite, with no barrier, in a third such run, and in no other. In those three its own O, and its N except on a nitride, are crowded as its other fragments are. No other solid has a surface of its own, so the model can miss the growth of an oxide that ends a real window. The cycles ended sooner only where they repeated exactly, or were very slow to integrate. Any others are marked as still changing if their deposit varied by over 5% plus 0.005 atoms a nm² in the last 30, unless they swing. A swing's mean can depend on the time steps. The metal and each calculated compound of the film's two elements can grow, with no barrier to nucleation or to mixing, though a bare metal atom reaches a compound only through its pure solid, and one atomic layer of the earlier film can react in each cycle, or in the whole of a reactant's run by itself. Many windows rest on that depth. Bare foreign adatoms that are under 1e-20 a site name no solid, unless the face also holds islands of them, or bare carbon chains.", "crowding": "A fragment's binding weakens as in DFT's layers of it, or of one with the same two or more atoms other than H, and steeply beyond the densest, which a small cell can make too sharp for a large ligand. Any other, and NH3, is raised by the layer's spreading pressure times its van der Waals footprint, and if it's volatile by at most its binding. Any attraction in DFT's layers is left out, unless single atoms gather into islands. A gas with a calculated vapour pressure counts as volatile above 1e-4 Pa, a sharp switch that can itself start or stop the growth. Only this cycle's own layers lend their curves, so another cycle on this face may crowd the same fragment differently. A molecule that may lie on top of the layer takes almost no room, so one that evaporates slowly can pile up past a layer. A metal complex's saddle is raised as its reactants are, and any other by the mean of its two sides. There are no hydrogen bonds between unlike species, so NH3 and H2O are hindered too much. In 5678 of our rev-vdW-DF2 calculations of a fragment or a saddle in a layer of another, made after this rule was chosen, the mean rise was 0.52 eV, and 0.80 eV by this rule, whose mean error was 0.50 eV (77% of the rises' mean size). 40% of those layers were of O, CO, Cl or F, and 75% on pure metals. A full layer can jam, since a step's products need their whole size in it, which can give a false lack of growth. Growth can be very sensitive to those sizes: making one residue 7% smaller cut one cycle's a hundredfold, and giving fragments that differ only in H their own sizes, in place of one, moved some onsets by over 200 K, in several functionals alike. The model also assumes that H crowds only H, that bare metal atoms crowd only each other, that a co-reactant's own O, N, halogen, Si, B, Al or Zn species crowd only each other (but for O beside a halide or oxide precursor), and that all the rest crowd each other. In DFT's layers those groups do crowd each other. The assumption stands in for a real layer's defects and for reactions on top of it, so the groups' amounts can add up to more than a real face holds. One further run has a single group."}, "checks_against_measurements": ["This model missed our pass mark against published processes (70% of each outcome right, and temperatures within 50 K, better than guessing their median and 75% in order). So did an earlier version, whose cases guided its changes. It ran at its own doses, on flat faces, and is fitted to no case, but wasn't built blind to any. Growth counted, self-limited or not, at any temperature that the paper tried, unless one foreign solid stayed favoured. The figures are rev-vdW-DF2's. Its new cases are too few for a pass. Of 6 processes that grew the metal, it grew it in 3, but all of those are just old cases with one more dose. In 6 that grew an oxide or a nitride, it grew no metal, but nothing else either. For 7 precursors, its temperatures of decomposition were a mean 219 K from the published ones (42% of the absolute temperature; +162 K with its sign), or 120 K (23%; +40 K) if their carbon can become graphite, against 85 K for guessing their median. Many of the published ones are only upper bounds, and one is disputed. On the old cases, which are no test of the changes, it grew the metal in 19 of the 24 that did (RPBE in 4, and rev-vdW-DF2 in 2 if every adsorbate crowds every other), and wrongly in 3 of the 11 that didn't. It was off by 78 K (16%; +58 K) in 18 lowest reported temperatures of growth, against 47 K for guessing, and by 267 K (50%; +255 K) in 8 of decomposition, or 126 K (24%; +37 K) with graphite, against 86 K. Temperatures outside 50 to 650 °C count as those ends, and without graphite 9 of the 15 precursors didn't decompose below 650 °C. Most of the processes that grew the metal burn the ligands of Ru, Rh or Ir, and none confirms the model's growth from a chloride, or of a silicide or an aluminide.", "The model also missed our pass mark on published processes for Co, Cu, Ni, Pt, W and four nitrides, with no silicide or aluminide among them. They were listed beforehand, but the model was then changed after runs on closely related cycles, and a few weren't calculated. In rev-vdW-DF2 it grew the metal in 13 of 15 that did (7 if every adsorbate crowds every other, and 4 in RPBE), though two of those were only a Cu precursor's own decomposition. The count stayed at 13 until more of nitrogen's steps were added, which made it 14, but that came after these results had been seen, so the gain is no test. It grew the metal in just 2 of 12 more that had been set aside as poorer tests. It grew a conducting nitride in 2 of 10 that did, and only from 450 °C. Of 28 that gave an oxide, another nitride or nothing, it wrongly grew the conductor in 11 (4 with that crowding), and nothing in 14. With O₂ or O₃ as the only co-reactant, all 12 processes of Co, Cu, Ni and W really gave oxides, but it gave the metal in 7. It was off by a mean 122 K (23% of the absolute temperature; +89 K with its sign) in 11 lowest reported temperatures of growth, most of all on the nitrides, against 79 K for guessing their median. In 11 temperatures of decomposition, many only bounds and none on Cu or Ni, it was off by 264 K (51%; +264 K), or 135 K (26%; +84 K) with graphite, against 66 K. Those figures count as 650 °C the 2 that didn't grow below that, and the 7 that didn't decompose (1 with graphite).", "Against the tabulated enthalpies of 26 whole reactions of 12 precursors (halides, carbonyls and RuO₄), for each molecule of precursor, the mean absolute error was 1.57 eV (47% of the mean size) in rev-vdW-DF2, 1.59 (47%) in r²SCAN+rVV10, 1.94 (57%) in optB88-vdW and 1.76 (52%) in RPBE. Every one was too far uphill in every method, so the methods' spread doesn't show this error. VASP repeated three of them in all but RPBE, and was a further 0.05 to 0.36 eV uphill (2% to 13% of the error). In rev-vdW-DF2, 93 differences between them of over 0.3 eV (5.1 on average) were 15% off, and 95% had the right sign. So rev-vdW-DF2 missed our pass mark (0.5 eV and 15%). For 3 that burn two precursors' ligands, the mean absolute error was 5.53 eV (8.9% of the mean size) in rev-vdW-DF2, 4.46 (7.1%) in r²SCAN+rVV10, 5.67 (9.1%) in optB88-vdW and 4.88 (7.8%) in RPBE. So rev-vdW-DF2 missed our pass mark (the same).", "Against 15 barriers of small molecules on Ru, Rh, Ir and NiAl, derived from measurements (three are those of functionals that match molecular beams, one of them RPBE), the mean absolute error was 0.41 eV (46% of the mean size) in rev-vdW-DF2, 0.50 (55%) in r²SCAN+rVV10, 0.35 (39%) in optB88-vdW and 0.16 (18%) in RPBE. On average rev-vdW-DF2 put the 7 from the gas 0.56 eV (77%) too low, the 5 splittings on the surface 0.29 eV (31%) too low and the 3 recombinations 0.28 eV (22%) too high. In rev-vdW-DF2, 29 differences between them of over 0.2 eV (0.87 on average) were 58% off, and 86% had the right sign. So rev-vdW-DF2 missed our pass mark (0.2 eV and 25%, with differences under 50% off and 85% right in sign). RPBE met it. Trends between faces are barely tested. No measured case had a halogen, a precursor or a large ligand, or was on Mo or a silicide.", "Against 9 binding energies of H, O and small molecules on Ru, Rh and Ir, derived from measurements, the mean absolute error was 0.33 eV (29% of the mean size) in rev-vdW-DF2, 0.49 (43%) in r²SCAN+rVV10, 0.33 (29%) in optB88-vdW and 0.29 (25%) in RPBE. In rev-vdW-DF2, all of them were too strong. RPBE's error is mostly that of NH₃ and two alkanes, which it binds too weakly or not at all. In rev-vdW-DF2, 7 differences between them of over 0.2 eV (0.61 on average) were 25% off, and 100% had the right sign. So rev-vdW-DF2 missed our pass mark (0.2 eV and 25%, with differences under 50% off and 85% right in sign). Trends between faces are barely tested. No measured case had a halogen, a precursor or a large ligand, or was on Mo or a compound."], "this_network": {"fragments": 67, "steps": {"with a saddle": 137, "with no saddle on their lowest proposed path": 5, "with an estimated top": 10, "dropped, since a fragment of theirs falls apart by itself": 2, "left out for want of a value": 1}, "layers": 7, "left_out": ["Mo(NH)F5* + H* → Mo(NH)F4* + HF*"]}, "how_steps_are_given": "Each functional's list is the reaction energy and the barrier (electronic, in eV), and log10 of the rate constant per second at 200, 300 and 400 °C. All are for the bare face, and count from reactants that lie apart, so crowding changes them. A rate is the constant times each reactant's coverage, and a landing's is for one site at its dose's pressure. The bonds and the prefactor are rev-vdW-DF2's, and the prefactor goes with the electronic barrier at 300 °C. The lists of fastest steps rank only scissions, chosen transfers and desorption, and not additions or most other reverse steps, which may be faster.", "cycle": {"simulation": "rev-vdW-DF2's at 625 °C", "outcome": "self-limited growth, off the film's composition", "its last cycle's balance for each Mo atom, to two figures, without traces but with side reactions, which an endless supply of gas can make huge": "55 MoF6(g) + 360 NH3(g) → 0.06 Mo2N(s) + 0.88 MoN(s) + 54 MoF5(g) + 0.21 MoF4(g) + 520 H2(g) + 180 N2(g) + 60 HF(g)", "doubt": "For its gases to leave at 625 °C, the model's crowding has to weaken their binding: MoF5's by at least 1.7 eV and MoF4's by at least 1.5 eV. On a real face they may stay, or react in another way.", "route": "One closed route along that cycle's net flows, for one unit of MoN. Others run beside it, so its net reaction needn't be the balance.", "net": {"reaction": "MoF6(g) + 3/2 H2(g) + NH3(g) → MoN(s) + 6 HF(g)", "electronic energy, and free energy at 200, 300 and 400 °C with each gas at 1 bar, in eV": {"rev-vdW-DF2": [1.14, -0.49, -0.84, -1.19], "r²SCAN+rVV10": [1.36, -0.27, -0.62, -0.97], "optB88-vdW": [1.5, -0.13, -0.48, -0.83], "RPBE": [1.5, -0.13, -0.48, -0.83]}, "agreement": "The functionals agree on the sign at 300 °C, where they differ by up to 0.36 eV, or 60% of its mean size."}, "doses": [{"dose": "MoF6", "sum": "MoF6(g) + 1/2 N* → 1/2 Mo2N(s) + 6 F*", "steps": [{"step": "MoF6(g) → MoF6*", "rev-vdW-DF2": [-3.83, 0.0, 3.7, 3.7, 3.7], "r²SCAN+rVV10": [-5.04, 0.0, 3.7, 3.7, 3.7], "optB88-vdW": [-4.06, 0.0, 3.7, 3.7, 3.7], "RPBE": [-2.58, 0.0, 3.7, 3.7, 3.7]}, {"step": "MoF6* → MoF5* + F*", "rev-vdW-DF2": [-2.26, 0.13, 10.9, 11.1, 11.3], "r²SCAN+rVV10": [-2.28, 0.36, 8.5, 9.1, 9.6], "optB88-vdW": [-2.19, 0.18, 10.3, 10.6, 10.9], "RPBE": [-2.12, 0.43, 7.7, 8.5, 9.0], "bonds_at_the_saddle": "Mo–F 2.68 Å", "log10_prefactor": 12.3}, {"step": "MoF5* → MoF4* + F*", "rev-vdW-DF2": [-0.33, 0.94, 3.6, 5.3, 6.5], "r²SCAN+rVV10": [-0.32, 1.04, 2.5, 4.4, 5.7], "optB88-vdW": [-0.36, 0.9, 4.0, 5.6, 6.8], "RPBE": [-0.28, 0.85, 4.5, 6.1, 7.2], "bonds_at_the_saddle": "Mo–F 3.03 Å", "log10_prefactor": 13.6}, {"step": "MoF4* → MoF3* + F*", "rev-vdW-DF2": [0.27, 0.81, 4.6, 6.1, 7.2], "r²SCAN+rVV10": [0.55, 1.11, 1.4, 3.4, 4.9], "optB88-vdW": [0.32, 0.85, 4.2, 5.7, 6.9], "RPBE": [0.11, 0.72, 5.5, 6.8, 7.8], "bonds_at_the_saddle": "Mo–F 3.35 Å", "log10_prefactor": 13.2}, {"step": "MoF3* → MoF2* + F*", "rev-vdW-DF2": [0.01, 0.5, 7.5, 8.4, 9.1], "r²SCAN+rVV10": [0.06, 0.56, 6.8, 7.9, 8.6], "optB88-vdW": [-0.08, 0.4, 8.6, 9.3, 9.8], "RPBE": [0.0, 0.54, 7.0, 8.0, 8.7], "bonds_at_the_saddle": "Mo–F 3.60 Å", "log10_prefactor": 12.8}, {"step": "MoF2* → MoF* + F*", "rev-vdW-DF2": [0.26, 0.69, 6.5, 7.8, 8.7], "r²SCAN+rVV10": [0.34, 0.76, 5.7, 7.1, 8.1], "optB88-vdW": [0.31, 0.74, 6.0, 7.3, 8.3], "RPBE": [0.02, 0.51, 8.4, 9.4, 10.0], "bonds_at_the_saddle": "Mo–F 2.72 Å", "log10_prefactor": 13.8}, {"step": "MoF* + N* → MoNF*", "rev-vdW-DF2": [-0.24, 0.75, 4.5, 5.9, 6.9], "r²SCAN+rVV10": [-0.4, 0.67, 5.3, 6.5, 7.4], "optB88-vdW": [-0.27, 0.68, 5.3, 6.5, 7.4], "RPBE": [-0.33, 0.54, 6.7, 7.7, 8.4], "bonds_at_the_saddle": "Mo–N 2.58 Å", "log10_prefactor": 12.5}, {"step": "MoNF* → MoN* + F*", "rev-vdW-DF2": [0.73, 1.2, 0.2, 2.5, 4.0], "r²SCAN+rVV10": [0.76, 1.29, -0.7, 1.7, 3.4], "optB88-vdW": [0.69, 1.16, 0.7, 2.8, 4.3], "RPBE": [0.84, 1.42, -2.0, 0.6, 2.4], "bonds_at_the_saddle": "Mo–F 2.85 Å", "log10_prefactor": 13.0}, {"step": "MoN* → MoN(s), as at a kink, with no saddle by assumption", "reaction_energy_eV": {"rev-vdW-DF2": -1.64, "r²SCAN+rVV10": -1.71, "optB88-vdW": -1.57, "RPBE": -1.44}}, {"step": "2 MoN(s) → Mo2N(s) + N*", "times": "1/2", "reaction_energy_eV": {"rev-vdW-DF2": -0.16, "r²SCAN+rVV10": -0.08, "optB88-vdW": -0.11, "RPBE": -0.35}}]}, {"dose": "H2", "sum": "3 H2(g) + 6 F* → 6 HF(g)", "steps": [{"step": "H2(g) → H2*", "times": "3", "rev-vdW-DF2": [-0.58, 0.0, 5.8, 5.7, 5.7], "r²SCAN+rVV10": [-0.69, 0.0, 5.8, 5.7, 5.7], "optB88-vdW": [-0.55, 0.0, 5.8, 5.7, 5.7], "RPBE": [-0.33, 0.0, 5.8, 5.7, 5.7]}, {"step": "H2* → 2 H*", "times": "3", "rev-vdW-DF2": [-0.37, 0.18, 12.2, 12.4, 12.6], "r²SCAN+rVV10": [-0.29, 0.15, 12.5, 12.7, 12.8], "optB88-vdW": [-0.26, 0.19, 12.2, 12.4, 12.6], "RPBE": [-0.26, 0.17, 12.4, 12.6, 12.7], "bonds_at_the_saddle": "H–H 1.35 Å", "log10_prefactor": 14.0}, {"step": "F* + H* → HF*", "times": "6", "rev-vdW-DF2": [1.42, 1.48, -2.5, 0.4, 2.3], "r²SCAN+rVV10": [1.52, 1.58, -3.5, -0.4, 1.6], "optB88-vdW": [1.44, 1.52, -2.7, 0.2, 2.1], "RPBE": [1.35, 1.49, -2.3, 0.4, 2.3], "bonds_at_the_saddle": "F–H 1.16 Å", "log10_prefactor": 13.5}, {"step": "HF* → HF(g)", "times": "6", "rev-vdW-DF2": [0.49, 0.49, 9.5, 10.4, 11.0], "r²SCAN+rVV10": [0.6, 0.6, 8.4, 9.5, 10.2], "optB88-vdW": [0.5, 0.5, 9.5, 10.4, 10.9], "RPBE": [0.15, 0.15, 13.0, 13.1, 13.1], "log10_prefactor": 14.7}]}, {"dose": "NH3", "sum": "1/2 Mo2N(s) + NH3(g) → MoN(s) + 3/2 H2(g) + 1/2 N*", "steps": [{"step": "NH3(g) → NH3*", "rev-vdW-DF2": [-1.28, 0.0, 5.3, 5.2, 5.2], "r²SCAN+rVV10": [-1.35, 0.0, 5.3, 5.2, 5.2], "optB88-vdW": [-1.3, 0.0, 5.3, 5.2, 5.2], "RPBE": [-0.73, 0.0, 5.3, 5.2, 5.2]}, {"step": "NH3* → NH2* + H*", "rev-vdW-DF2": [-0.25, 1.12, 2.8, 4.5, 5.7], "r²SCAN+rVV10": [-0.26, 1.17, 2.3, 4.1, 5.3], "optB88-vdW": [-0.2, 1.15, 2.4, 4.2, 5.4], "RPBE": [-0.05, 1.24, 1.5, 3.4, 4.8], "bonds_at_the_saddle": "N–H 1.48 Å", "log10_prefactor": 14.3}, {"step": "NH2* → NH* + H*", "rev-vdW-DF2": [-0.28, 1.1, 2.9, 4.7, 6.0], "r²SCAN+rVV10": [-0.14, 1.23, 1.5, 3.5, 5.0], "optB88-vdW": [-0.21, 1.15, 2.4, 4.3, 5.6], "RPBE": [-0.09, 1.25, 1.4, 3.4, 4.9], "bonds_at_the_saddle": "N–H 1.34 Å", "log10_prefactor": 14.4}, {"step": "NH* → H* + N*", "rev-vdW-DF2": [-0.07, 1.09, 2.9, 4.7, 6.0], "r²SCAN+rVV10": [-0.04, 1.09, 2.9, 4.7, 5.9], "optB88-vdW": [-0.01, 1.12, 2.5, 4.4, 5.7], "RPBE": [0.01, 1.11, 2.6, 4.5, 5.8], "bonds_at_the_saddle": "N–H 1.45 Å", "log10_prefactor": 14.3}, {"step": "Mo2N(s) + N* → 2 MoN(s)", "times": "1/2", "reaction_energy_eV": {"rev-vdW-DF2": 0.16, "r²SCAN+rVV10": 0.08, "optB88-vdW": 0.11, "RPBE": 0.35}}, {"step": "2 H* → H2*", "times": "3/2", "rev-vdW-DF2": [0.37, 0.56, 6.6, 7.8, 8.6], "r²SCAN+rVV10": [0.29, 0.45, 7.8, 8.8, 9.4], "optB88-vdW": [0.26, 0.44, 7.8, 8.8, 9.4], "RPBE": [0.26, 0.42, 8.0, 8.9, 9.6], "bonds_at_the_saddle": "H–H 1.35 Å", "log10_prefactor": 12.7}, {"step": "H2* → H2(g)", "times": "3/2", "rev-vdW-DF2": [0.58, 0.58, 9.6, 10.5, 11.2], "r²SCAN+rVV10": [0.69, 0.69, 8.4, 9.5, 10.3], "optB88-vdW": [0.55, 0.55, 9.9, 10.7, 11.3], "RPBE": [0.33, 0.33, 12.3, 12.7, 13.0], "log10_prefactor": 15.6}]}]}, "competing_reactions": {"fastest_steps_of_each_reactant_and_ligand": {"MoF6*": [{"step": "MoF6* → MoF5* + F*", "values": "as above"}, {"step": "MoF6* + H* → MoF5* + HF*", "rev-vdW-DF2": [-0.84, 1.02, -1.6, 0.5, 2.0], "r²SCAN+rVV10": [-0.76, 1.42, -5.9, -3.0, -1.0], "optB88-vdW": [-0.75, 1.04, -1.9, 0.3, 1.8], "RPBE": [-0.77, 1.28, -4.5, -1.9, 0.0], "bonds_at_the_saddle": "Mo–F 1.97 Å, F–H 1.58 Å", "log10_prefactor": 9.4}, {"step": "MoF6* → MoF6(g)", "rev-vdW-DF2": [3.83, 3.83, -23.6, -16.6, -11.8], "r²SCAN+rVV10": [5.04, 5.04, -36.4, -27.2, -20.8], "optB88-vdW": [4.06, 4.06, -26.0, -18.6, -13.4], "RPBE": [2.58, 2.58, -10.2, -5.6, -2.4], "log10_prefactor": 17.1}], "H2*": [{"step": "H2* → 2 H*", "values": "as above"}, {"step": "H2* → H2(g)", "values": "as above"}, {"step": "H2* + F* → HF* + H*", "rev-vdW-DF2": [1.05, 1.18, 1.6, 3.8, 5.3], "r²SCAN+rVV10": [1.22, 1.35, -0.2, 2.3, 4.1], "optB88-vdW": [1.19, 1.29, 0.5, 2.8, 4.5], "RPBE": [1.09, 1.21, 1.3, 3.5, 5.1], "bonds_at_the_saddle": "H–H 1.86 Å, H–F 0.96 Å", "log10_prefactor": 14.2}], "NH3*": [{"step": "NH3* + NH* → 2 NH2*", "rev-vdW-DF2": [0.03, 0.74, 5.2, 6.3, 7.1], "r²SCAN+rVV10": [-0.11, 0.61, 6.5, 7.4, 8.0], "optB88-vdW": [0.01, 0.73, 5.3, 6.4, 7.2], "RPBE": [0.04, 0.69, 5.6, 6.7, 7.4], "bonds_at_the_saddle": "N–H 1.39 Å, N–H 1.22 Å", "log10_prefactor": 12.8}, {"step": "NH3* + N* → NH2* + NH*", "rev-vdW-DF2": [-0.19, 0.85, 4.3, 5.6, 6.5], "r²SCAN+rVV10": [-0.21, 0.8, 4.8, 6.0, 6.9], "optB88-vdW": [-0.2, 0.87, 4.0, 5.3, 6.3], "RPBE": [-0.06, 0.88, 3.9, 5.3, 6.2], "bonds_at_the_saddle": "N–H 1.20 Å, N–H 1.45 Å", "log10_prefactor": 13.0}, {"step": "NH3* → NH3(g)", "rev-vdW-DF2": [1.28, 1.28, 2.6, 4.8, 6.3], "r²SCAN+rVV10": [1.35, 1.35, 1.9, 4.2, 5.7], "optB88-vdW": [1.3, 1.3, 2.5, 4.7, 6.2], "RPBE": [0.73, 0.73, 8.5, 9.7, 10.4], "log10_prefactor": 16.1}, {"step": "NH3* → NH2* + H*", "values": "as above"}]}, "the_precursor_alone": {"about": "One dose and purge of the precursor on the clean face at 400 °C, in rev-vdW-DF2's simulation.", "gases_given_off_less_taken_up_per_nm2": {"MoF6(g)": -11, "MoF5(g)": 11}, "left_on_each_nm2": {"F*": 11, "N*": 5.0}, "doubt": "For its gases to leave at 400 °C, the model's crowding has to weaken their binding: MoF5's by at least 2.6 eV. On a real face they may stay, or react in another way.", "one_of_its_routes": "MoF6(g) → MoF5(g) + F*", "steps": [{"step": "MoF6(g) → MoF6*", "values": "as above"}, {"step": "MoF6* → MoF5* + F*", "values": "as above"}, {"step": "MoF5* → MoF5(g)", "rev-vdW-DF2": [5.48, 5.48, -37.7, -27.7, -20.7], "r²SCAN+rVV10": [6.39, 6.39, -47.5, -35.8, -27.6], "optB88-vdW": [5.56, 5.56, -38.6, -28.5, -21.4], "RPBE": [3.96, 3.96, -21.5, -14.4, -9.4], "log10_prefactor": 20.4}]}, "by_thermodynamics": {"about": "Each reactant's most favourable overall reaction by itself or with the film, whatever its rate, among the calculated solids and this network's gases, by rev-vdW-DF2's free energy at 300 °C.", "MoF6": "none", "H2": "none", "NH3": {"reaction": "Mo2N(s) + NH3(g) → 2 MoN(s) + 3/2 H2(g)", "electronic energy, and free energy at 200, 300 and 400 °C with each gas at 1 bar, in eV": {"rev-vdW-DF2": [-0.3, -0.66, -0.67, -0.69], "r²SCAN+rVV10": [-0.24, -0.6, -0.61, -0.63], "optB88-vdW": [-0.39, -0.75, -0.76, -0.78], "RPBE": [0.36, 0.0, -0.01, -0.03]}, "agreement": "The functionals agree on the sign at 300 °C, where they differ by up to 0.75 eV, or 146% of its mean size."}}, "decomposition_in_the_gas": {"method": "Single points in Gaussian bases in our DFT code, on PBE0-D3(BJ) structures, for the single steps that a search with the learned potential OrbMol-v2 found likeliest. Saddles have transition-state theory's rates, and bonds that break without one a ceiling, from rejoining at every collision. The rates are for 10 Pa of the vapour in 100 Pa of N2, and are forward ones alone, so less is lost where the products rejoin. Surfaces, chains and routes of several steps aren't counted, and can be far faster. Against 5 measured rates of silanes' and aluminium alkyls' eliminations at high pressure, the rates were off by a mean factor of 18.1 in ωB97M-V, 19.8 in PBE0-D3(BJ) and 86.0 in r²SCAN-D4. As free-energy barriers, in ωB97M-V, 8 differences between them of over 0.2 eV (0.68 on average) were 29% off, and 100% had the right sign. So ωB97M-V missed our pass mark (tenfold, with differences under 50% off and 85% right in sign). No transition metal's rate was checked, nor the slowing at low pressure. These rates aren't in the simulation.", "MoF6": {"fastest_at_400_°C": "MoF6 → MoF5 + F", "log10 of a ceiling on the calculated channels' forward rate per second at 200, 300 and 400 °C": {"ωB97M-V": [-19.4, -12.8, -8.2], "PBE0-D3(BJ)": [-20.0, -13.2, -8.6], "r²SCAN-D4": [-26.0, -18.2, -12.8], "ωB97M(2)": [-21.4, -14.5, -9.6], "CCSD(T)": [-19.9, -13.2, -8.6]}}, "H2": {"fastest_at_400_°C": "H2 → 2 H", "log10 of a ceiling on the calculated channels' forward rate per second at 200, 300 and 400 °C": {"ωB97M-V": [-39.8, -31.6, -25.8], "PBE0-D3(BJ)": [-38.0, -30.1, -24.5], "r²SCAN-D4": [-39.4, -31.3, -25.6], "ωB97M(2)": [-39.8, -31.6, -25.8], "CCSD(T)": [-40.2, -31.9, -26.1]}}, "NH3": {"fastest_at_400_°C": "NH3 → NH2 + H", "log10 of a ceiling on the calculated channels' forward rate per second at 200, 300 and 400 °C": {"ωB97M-V": [-38.2, -29.6, -23.6], "PBE0-D3(BJ)": [-36.8, -28.6, -22.7], "r²SCAN-D4": [-36.3, -28.1, -22.3], "ωB97M(2)": [-38.4, -29.8, -23.8], "CCSD(T)": [-37.9, -29.4, -23.5]}}}}, "simulated_growth": {"about": "Simulated every 25 °C. Growth is the metal's atoms a nm² in the last cycle, and counts from 0.15. It's unlimited, as in chemical vapour deposition, if it's over 30 or if a dose of the precursor by itself still deposits over a quarter as much after 200 to 1,900 s of it, on the shared steps, which lack any traps or routes that this cycle's add. That deposit may then still be changing, by tenfold or more. What one reactant deposits otherwise is named at about that share, and etching is a net loss of the metal. Such rates assume an endless supply of gas. Self-limited growth needn't be saturated, since the cycle may clear the residues that stop a reactant by itself. A window is where growth is self-limited, the metal's share of the deposit is within 9 at.% of the film's, the precursor doesn't go on depositing with its residues, and no foreign solid is named. One is named only if it's favoured at the end of every dose (in unlimited growth, of the precursor's), among the elements and the incomplete set of compounds, nearly all binary, that were calculated. The face also has to hold over one atom a nm² of each of its foreign elements, even if only in whole ligands, so a solid may be favoured within a window too. Of several, the one that gains most for each of its atoms is named, though another may be more stable. Where the cycles swing, and no solid passes that test in all of them, one that passes it in over half of them is named. All four functionals put every checked deposition from a halide, a carbonyl or RuO4 too far uphill, by about half of its enthalpy's mean size, so a lack of growth, or etching, may be false even where they agree.", "doubt": "On a nitride the model has only some of the states through which a real cycle may run, and the metal has to lose its halogens and organic ligands before it joins the film. That can decide the outcome, so a lack of growth may be false. In rev-vdW-DF2 a deposit of another composition grows at 625 to 650 °C, which doesn't count as the film. At 625 °C the solids gain 0.94 N for each Mo. Near or below the simulated amounts of N*, DFT's layers rebuild the face or react, so their saturation is unsure, and a real face may go on reacting.", "rev-vdW-DF2": {"outcomes": {"50 to 600 °C": "no growth of Mo2N", "625 °C": "self-limited growth, off the film's composition", "650 °C": "self-limited growth, off the film's composition; a dose converts or removes nearly all of the main solid within reach, so the amounts may depend on that assumed depth"}, "°C": [100, 150, 200, 250, 300, 350, 400], "Mo in a cycle": [0, 0, 0, 0, 0, 0, 0], "N in a cycle": [0, 0, 0, 0, 0, 0, 0], "Mo from the precursor alone": [0, 0, 0, 0, 0, 0, 0], "still_changing_in_the_last_cycle": "50 °C", "at_400_°C_where_the_cycles_give_no_growth": {"left_on_each_nm2": {"N*": 11, "F*": 0.081}}}, "r²SCAN+rVV10": {"outcomes": {"50 to 650 °C": "no growth of Mo2N"}, "°C": [100, 150, 200, 250, 300, 350, 400], "Mo in a cycle": [0, 0, 0, 0, 0, 0, 0], "N in a cycle": [0, 0, 0, 0, 0, 0, 0], "Mo from the precursor alone": [0, 0, 0, 0, 0, 0, 0], "still_changing_in_the_last_cycle": "75 °C", "at_400_°C_where_the_cycles_give_no_growth": {"left_on_each_nm2": {"N*": 11, "F*": 2.6}}}, "optB88-vdW": {"outcomes": {"50 °C": "no growth of Mo2N; a dose converts or removes nearly all of the main solid within reach, so the amounts may depend on that assumed depth", "75 to 550 °C": "no growth of Mo2N", "575 to 625 °C": "self-limited growth, off the film's composition", "650 °C": "self-limited growth, off the film's composition; a dose converts or removes nearly all of the main solid within reach, so the amounts may depend on that assumed depth"}, "°C": [100, 150, 200, 250, 300, 350, 400], "Mo in a cycle": [0, 0, 0, 0, 0, 0, 0], "N in a cycle": [0, 0, 0, 0, 0, 0, 0], "Mo from the precursor alone": [0, 0, 0, 0, 0, 0, 0], "at_400_°C_where_the_cycles_give_no_growth": {"left_on_each_nm2": {"N*": 11, "F*": 1.3}}}, "RPBE": {"outcomes": {"50 to 275 °C": "no growth of Mo2N", "300 to 325 °C": "self-limited growth, off the film's composition", "350 to 550 °C": "no growth of Mo2N", "575 to 650 °C": "self-limited growth, off the film's composition"}, "°C": [100, 150, 200, 250, 300, 350, 400], "Mo in a cycle": [0, 0, 0, 0, 0.22, 0, 0], "N in a cycle": [0, 0, 0, 0.0056, 0.018, 0.0084, 0], "Mo from the precursor alone": [0, 0, 0, 0, 0, 0, 0], "still_changing_in_the_last_cycle": "350 °C", "at_275_°C_where_the_cycles_give_no_growth": {"left_on_each_nm2": {"N*": 5.7, "F*": 4.0}, "most_limiting_step": "F* + H* → HF*, in the dose and purge of H2. Its barrier on the bare face is 1.49 eV. Made ten times faster both ways, it raises the growth a few cycles later from 0.11 to 0.41, the most of 25 tried that pile up no residue. Over the last 20 of 200 more cycles the mean growth is 0.38 with that haste, and 0.11 without."}}, "rev-vdW-DF2, if every adsorbate crowds every other": {"50 to 175 °C": "no growth of Mo2N, with solid MoF3 favoured", "200 to 250 °C": "no growth of Mo2N", "275 °C": "no growth of Mo2N, with solid MoF3 favoured", "300 to 375 °C": "no growth of Mo2N", "400 to 650 °C": "no growth of Mo2N; a dose converts or removes nearly all of the main solid within reach, so the amounts may depend on that assumed depth"}, "rev-vdW-DF2, if a metal atom can join or leave the film with one halogen, as at a kink": {"50 to 175 °C": "no growth of Mo2N", "200 to 225 °C": "self-limited growth, off the film's composition", "250 to 325 °C": "no growth of Mo2N", "350 to 575 °C": "self-limited growth, off the film's composition", "600 °C": "no growth of Mo2N", "625 °C": "etching", "650 °C": "etching; a dose converts or removes nearly all of the main solid within reach, so the amounts may depend on that assumed depth"}}, "one_simulated_cycle": {"about": "Cycle 9 of rev-vdW-DF2's simulation at 625 °C, on each nm². Only the largest amounts are given.", "doses": [{"dose": "MoF6", "gases_given_off_less_taken_up": {"MoF6(g)": -11, "MoF5(g)": 11, "N2(g)": 0.28, "MoF4(g)": 0.041}, "left_after_its_purge": {"F*": 12, "N*": 5.6}, "change_in_solids": {"MoN(s)": -1.3, "Mo2N(s)": 0.74}}, {"dose": "H2", "gases_given_off_less_taken_up": {"HF(g)": 12, "H2(g)": -6.0, "N2(g)": 0.56, "NH3(g)": 0.013}, "left_after_its_purge": {"N*": 5.6}, "change_in_solids": {"MoN(s)": -2.3, "Mo2N(s)": 1.1}}, {"dose": "NH3", "gases_given_off_less_taken_up": {"H2(g)": 110, "NH3(g)": -73, "N2(g)": 36}, "left_after_its_purge": {"N*": 5.7}, "change_in_solids": {"MoN(s)": 3.8, "Mo2N(s)": -1.9}}]}, "simulated_window_up_to_400_°C": {"rev-vdW-DF2": "none", "r²SCAN+rVV10": "none", "optB88-vdW": "none", "RPBE": "none", "agreement": "No functional has one.", "rev-vdW-DF2, if every adsorbate crowds every other": "none", "rev-vdW-DF2, if the steps whose tops weren't found have no barrier": "none", "rev-vdW-DF2, if a metal atom can join or leave the film with one halogen, as at a kink": "none", "self-limited growth, without the window's other conditions": {"rev-vdW-DF2": "none", "r²SCAN+rVV10": "none", "optB88-vdW": "none", "RPBE": "300 to 325 °C"}}}